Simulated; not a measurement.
{"series": "Ions by the loss of L from InCl3L (L neutral), in the gas", "what_changes": "the ligand L", "about": "These values are gathered from the members' own records, and the series may have further members that aren't given here. A pair of members is compared in the methods that have both. The methods disagree on it if two put it in opposite orders, each by more than any stated margin, and it's otherwise too close to tell if one is within that margin. Signs are counted likewise. A percentage is null where the mean size is within the margin. Agreement between methods doesn't show that they're right.", "quantities": [{"quantity": "the threshold at 0 K of dissociative ionisation, in eV", "methods_and_checks": ["A threshold is the least energy that an electron has to bring for the parts at rest, with no barrier or resonance calculated, and a negative one means that the step gives out energy. Single points in PySCF, in a triple-zeta basis with diffuse functions (quadruple zeta for CCSD(T)), on ωB97X-D3(BJ) structures, with a shared spin–orbit shift and, unless the value is vertical, zero-point energy. A member may never have been made. Each ion has the lowest form that any start reached. Other isomers weren't searched for, and may lie lower. The check that follows covers only the members that are marked as within it. On 16 measured thresholds of dissociative ionisation (of halomethanes, three hydrides and three carbonyls), ωB97M-V is off by a mean of 0.25 eV (2.1%), which passes the limit of 3% that was set beforehand, as do its trends."], "members": [{"member": "e⁻ + InCl3(CO) → InCl3⁺ + CO + 2 e⁻ (L = CO, carbonyl)", "ωB97M-V": 11.35, "PBE0-D3(BJ)": 11.18, "r²SCAN-D4": 11.15, "B2GP-PLYP-D3(BJ)": 11.37, "CCSD(T)": 11.45}, {"member": "e⁻ + InCl3(PH3) → InCl3⁺ + PH3 + 2 e⁻ (L = PH3, phosphine)", "ωB97M-V": 11.68, "PBE0-D3(BJ)": 11.56, "r²SCAN-D4": 11.49, "B2GP-PLYP-D3(BJ)": 11.78, "CCSD(T)": 11.8}, {"member": "e⁻ + InCl3(PMe3) → InCl3⁺ + PMe3 + 2 e⁻ (L = PMe3, trimethylphosphine)", "ωB97M-V": 12.49, "PBE0-D3(BJ)": 12.41, "r²SCAN-D4": 12.32, "B2GP-PLYP-D3(BJ)": 12.62}, {"member": "e⁻ + InCl3(AsH3) → InCl3⁺ + AsH3 + 2 e⁻ (L = AsH3, arsine)", "ωB97M-V": 11.58, "PBE0-D3(BJ)": 11.44, "r²SCAN-D4": 11.36, "B2GP-PLYP-D3(BJ)": 11.69, "CCSD(T)": 11.68}, {"member": "e⁻ + InCl3(NH3) → InCl3⁺ + NH3 + 2 e⁻ (L = NH3, ammine)", "ωB97M-V": 12.25, "PBE0-D3(BJ)": 12.05, "r²SCAN-D4": 12.02, "B2GP-PLYP-D3(BJ)": 12.24, "CCSD(T)": 12.35}, {"member": "e⁻ + InCl3(NHMe2) → InCl3⁺ + HNMe2 + 2 e⁻ (L = NHMe2, dimethylamine)", "ωB97M-V": 12.53, "PBE0-D3(BJ)": 12.3, "r²SCAN-D4": 12.28, "B2GP-PLYP-D3(BJ)": 12.57, "CCSD(T)": 12.67}, {"member": "e⁻ + InCl3(NMe3) → InCl3⁺ + NMe3 + 2 e⁻ (L = NMe3, trimethylamine)", "ωB97M-V": 12.6, "PBE0-D3(BJ)": 12.35, "r²SCAN-D4": 12.32, "B2GP-PLYP-D3(BJ)": 12.67}, {"member": "e⁻ + InCl3(py) → InCl3⁺ + pyridine + 2 e⁻ (L = py, pyridine)", "ωB97M-V": 12.43, "PBE0-D3(BJ)": 12.22, "r²SCAN-D4": 12.2, "B2GP-PLYP-D3(BJ)": 12.5}, {"member": "e⁻ + InCl3(NCMe) → InCl3⁺ + MeCN + 2 e⁻ (L = NCMe, acetonitrile)", "ωB97M-V": 11.95, "PBE0-D3(BJ)": 11.74, "r²SCAN-D4": 11.72, "B2GP-PLYP-D3(BJ)": 11.98, "CCSD(T)": 12.06}, {"member": "e⁻ + InCl3(OH2) → InCl3⁺ + H2O + 2 e⁻ (L = OH2, aqua)", "ωB97M-V": 11.82, "PBE0-D3(BJ)": 11.59, "r²SCAN-D4": 11.6, "B2GP-PLYP-D3(BJ)": 11.79, "CCSD(T)": 11.91}, {"member": "e⁻ + InCl3(OMe2) → InCl3⁺ + Me2O + 2 e⁻ (L = OMe2, dimethyl ether)", "ωB97M-V": 12.06, "PBE0-D3(BJ)": 11.79, "r²SCAN-D4": 11.8, "B2GP-PLYP-D3(BJ)": 12.08, "CCSD(T)": 12.2}, {"member": "e⁻ + InCl3(thf) → InCl3⁺ + THF + 2 e⁻ (L = thf, tetrahydrofuran)", "ωB97M-V": 12.2, "PBE0-D3(BJ)": 11.93, "r²SCAN-D4": 11.94, "B2GP-PLYP-D3(BJ)": 12.24}], "agreement": {"margin": 0.05, "all methods": {"on_each_member's_sign": {"agree": 12, "disagree": 0}, "on_each_pair's_order": {"agree": 60, "disagree": 1, "too_close_to_tell": 5}}, "PBE0-D3(BJ) against ωB97M-V": {"on_each_member's_sign": {"agree": 12, "disagree": 0}, "on_each_pair's_order": {"agree": 60, "disagree": 1, "too_close_to_tell": 5}, "mean_difference": -0.198, "mean_absolute_difference_as_percent_of_the_mean_size": 1.6, "mean_absolute_difference_in_changes_between_members_as_percent_of_their_mean_size": 14.3}, "r²SCAN-D4 against ωB97M-V": {"on_each_member's_sign": {"agree": 12, "disagree": 0}, "on_each_pair's_order": {"agree": 62, "disagree": 0, "too_close_to_tell": 4}, "mean_difference": -0.228, "mean_absolute_difference_as_percent_of_the_mean_size": 1.9, "mean_absolute_difference_in_changes_between_members_as_percent_of_their_mean_size": 7.6}, "B2GP-PLYP-D3(BJ) against ωB97M-V": {"on_each_member's_sign": {"agree": 12, "disagree": 0}, "on_each_pair's_order": {"agree": 62, "disagree": 0, "too_close_to_tell": 4}, "mean_difference": 0.0492, "mean_absolute_difference_as_percent_of_the_mean_size": 0.5, "mean_absolute_difference_in_changes_between_members_as_percent_of_their_mean_size": 11.8}, "CCSD(T) against ωB97M-V": {"on_each_member's_sign": {"agree": 8, "disagree": 0}, "on_each_pair's_order": {"agree": 28, "disagree": 0}, "mean_difference": 0.113, "mean_absolute_difference_as_percent_of_the_mean_size": 0.9, "mean_absolute_difference_in_changes_between_members_as_percent_of_their_mean_size": 4.8}}}, {"quantity": "the threshold at 0 K of dissociative attachment, with the electron on what remains, in eV", "methods_and_checks": ["A threshold is the least energy that an electron has to bring for the parts at rest, with no barrier or resonance calculated, and a negative one means that the step gives out energy. Single points in PySCF, in a triple-zeta basis with diffuse functions (quadruple zeta for CCSD(T)), on ωB97X-D3(BJ) structures, with a shared spin–orbit shift and, unless the value is vertical, zero-point energy. A member may never have been made. Each ion has the lowest form that any start reached. Other isomers weren't searched for, and may lie lower. Thresholds of attachment aren't checked against measurements."], "members": [{"member": "e⁻ + InCl3(CO) → InCl3⁻ + CO (L = CO, carbonyl)", "ωB97M-V": -2.09, "PBE0-D3(BJ)": -2.09, "r²SCAN-D4": -2.16, "B2GP-PLYP-D3(BJ)": -2.05, "CCSD(T)": -2.06}, {"member": "e⁻ + InCl3(PH3) → InCl3⁻ + PH3 (L = PH3, phosphine)", "ωB97M-V": -1.75, "PBE0-D3(BJ)": -1.71, "r²SCAN-D4": -1.82, "B2GP-PLYP-D3(BJ)": -1.64, "CCSD(T)": -1.72}, {"member": "e⁻ + InCl3(PMe3) → InCl3⁻ + PMe3 (L = PMe3, trimethylphosphine)", "ωB97M-V": -0.95, "PBE0-D3(BJ)": -0.86, "r²SCAN-D4": -0.99, "B2GP-PLYP-D3(BJ)": -0.8}, {"member": "e⁻ + InCl3(AsH3) → InCl3⁻ + AsH3 (L = AsH3, arsine)", "ωB97M-V": -1.86, "PBE0-D3(BJ)": -1.83, "r²SCAN-D4": -1.95, "B2GP-PLYP-D3(BJ)": -1.74, "CCSD(T)": -1.84}, {"member": "e⁻ + InCl3(NH3) → InCl3⁻ + NH3 (L = NH3, ammine)", "ωB97M-V": -1.19, "PBE0-D3(BJ)": -1.22, "r²SCAN-D4": -1.29, "B2GP-PLYP-D3(BJ)": -1.18, "CCSD(T)": -1.17}, {"member": "e⁻ + InCl3(NHMe2) → InCl3⁻ + HNMe2 (L = NHMe2, dimethylamine)", "ωB97M-V": -0.91, "PBE0-D3(BJ)": -0.97, "r²SCAN-D4": -1.03, "B2GP-PLYP-D3(BJ)": -0.85, "CCSD(T)": -0.84}, {"member": "e⁻ + InCl3(NMe3) → InCl3⁻ + NMe3 (L = NMe3, trimethylamine)", "ωB97M-V": -0.84, "PBE0-D3(BJ)": -0.92, "r²SCAN-D4": -0.99, "B2GP-PLYP-D3(BJ)": -0.76}, {"member": "e⁻ + InCl3(py) → InCl3⁻ + pyridine (L = py, pyridine)", "ωB97M-V": -1.01, "PBE0-D3(BJ)": -1.05, "r²SCAN-D4": -1.11, "B2GP-PLYP-D3(BJ)": -0.92}, {"member": "e⁻ + InCl3(NCMe) → InCl3⁻ + MeCN (L = NCMe, acetonitrile)", "ωB97M-V": -1.49, "PBE0-D3(BJ)": -1.53, "r²SCAN-D4": -1.59, "B2GP-PLYP-D3(BJ)": -1.45, "CCSD(T)": -1.46}, {"member": "e⁻ + InCl3(OH2) → InCl3⁻ + H2O (L = OH2, aqua)", "ωB97M-V": -1.61, "PBE0-D3(BJ)": -1.68, "r²SCAN-D4": -1.71, "B2GP-PLYP-D3(BJ)": -1.64, "CCSD(T)": -1.61}, {"member": "e⁻ + InCl3(OMe2) → InCl3⁻ + Me2O (L = OMe2, dimethyl ether)", "ωB97M-V": -1.38, "PBE0-D3(BJ)": -1.48, "r²SCAN-D4": -1.51, "B2GP-PLYP-D3(BJ)": -1.34, "CCSD(T)": -1.32}, {"member": "e⁻ + InCl3(thf) → InCl3⁻ + THF (L = thf, tetrahydrofuran)", "ωB97M-V": -1.24, "PBE0-D3(BJ)": -1.34, "r²SCAN-D4": -1.37, "B2GP-PLYP-D3(BJ)": -1.18}], "agreement": {"margin": 0.05, "all methods": {"on_each_member's_sign": {"agree": 12, "disagree": 0}, "on_each_pair's_order": {"agree": 60, "disagree": 1, "too_close_to_tell": 5}}, "PBE0-D3(BJ) against ωB97M-V": {"on_each_member's_sign": {"agree": 12, "disagree": 0}, "on_each_pair's_order": {"agree": 60, "disagree": 1, "too_close_to_tell": 5}, "mean_difference": -0.03, "mean_absolute_difference_as_percent_of_the_mean_size": 4.2, "mean_absolute_difference_in_changes_between_members_as_percent_of_their_mean_size": 14.3}, "r²SCAN-D4 against ωB97M-V": {"on_each_member's_sign": {"agree": 12, "disagree": 0}, "on_each_pair's_order": {"agree": 62, "disagree": 0, "too_close_to_tell": 4}, "mean_difference": -0.1, "mean_absolute_difference_as_percent_of_the_mean_size": 7.4, "mean_absolute_difference_in_changes_between_members_as_percent_of_their_mean_size": 7.3}, "B2GP-PLYP-D3(BJ) against ωB97M-V": {"on_each_member's_sign": {"agree": 12, "disagree": 0}, "on_each_pair's_order": {"agree": 62, "disagree": 0, "too_close_to_tell": 4}, "mean_difference": 0.0642, "mean_absolute_difference_as_percent_of_the_mean_size": 5.1, "mean_absolute_difference_in_changes_between_members_as_percent_of_their_mean_size": 12.0}, "CCSD(T) against ωB97M-V": {"on_each_member's_sign": {"agree": 8, "disagree": 0}, "on_each_pair's_order": {"agree": 28, "disagree": 0}, "mean_difference": 0.0325, "mean_absolute_difference_as_percent_of_the_mean_size": 2.1, "mean_absolute_difference_in_changes_between_members_as_percent_of_their_mean_size": 5.6}}}]}